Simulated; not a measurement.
{"formula": "MgZnSe2", "space_group": "Pna2_1", "property": "point defect", "of": {"defect": "interstitial Se"}, "method": {"name": "r²SCAN+rVV10 supercell at one k-point, searched from several starting structures in PBEsol, corrected for its size, and set against HSE06's band edges", "program": "VASP 6.6.1, with our DFT code for the band edges and the permittivity, and pydefect 0.10.1 for the correction"}, "notes": ["The remaining notes are on the crystal's structure and ground state.", "The gap in r²SCAN+rVV10 is typically 20 to 30% too narrow, by our tests."], "caution": "Some of these results are doubtful; see the notes after them.", "structure": {"cell": {"a": 7.081, "b": 8.201, "c": 6.677}, "sites": [["Mg", "4a", 0.0867, 0.1235, 0], ["Zn", "4a", 0.0802, 0.6258, 0.0021], ["Se", "4a", 0.0743, 0.6182, 0.3691], ["Se", "4a", 0.0912, 0.1324, 0.3847]], "relaxed_in": "r²SCAN+rVV10", "starting_structure": "a calculated one from the Alexandria database"}, "values": {"host_band_gap_eV": 3.12, "stable_charges": [2, 1, 0, -2], "further_charges_may_be_stable": true, "transition_levels": [{"charges": "+2/+1", "above_valence_band_eV": 0.11, "below_conduction_band_eV": 3.02}, {"charges": "+1/0", "above_valence_band_eV": 0.59, "below_conduction_band_eV": 2.53}, {"charges": "0/-2", "above_valence_band_eV": 2.52, "below_conduction_band_eV": 0.6}], "formation_energy_with_fermi_level_at_valence_band_top_eV": {"+2": 1.02, "+1": 1.12, "0": 1.72, "-2": 6.76}, "formation_energy_with_fermi_level_in_mid_gap_eV": 1.72, "growth_for_these_energies": {"favours_the_defect": "most", "chemical_potentials_from_elements_at_0_K_eV": {"Se": -0.07}, "in_equilibrium_with": ["the phases into which the crystal would decompose, in its place", "solid MgSe from the Materials Project", "solid MgSe₂ from the Materials Project"]}, "opposite_growth": {"chemical_potentials_from_elements_at_0_K_eV": {"Se": -1.66}, "in_equilibrium_with": ["the phases into which the crystal would decompose, in its place", "elemental Zn", "solid ZnSe from the Materials Project"], "adds_to_formation_energy_eV": 1.59}, "unpaired_electrons": {"+2": 0, "+1": 1, "0": 0, "-2": 0}}, "ground_state": {"method": "r²SCAN+rVV10", "program": "our DFT code", "energy_above_hull_meV_per_atom": 24, "magnetic_order": "none"}, "notes_on_the_results": {"notes": ["Charges from +4 to −2 were calculated, in a supercell of 48 atoms whose images lie 9.7 Å apart. There, at one mean-value k-point, away from Γ, VASP relaxed a range of defect structures with PBEsol, and then, with r²SCAN+rVV10, the best at each charge that the defect held. A relaxation stops, often at its first step in the second functional, once it is predicted to gain under 4 meV more in the first or 8 meV in the second, and that gain is counted. One that runs out of steps may have up to 50 meV left. The size correction (after Kumagai and Oba) uses a static permittivity of 7.7 to 8.1 by axis.", "Aligned by the mean electrostatic potential, HSE06's valence-band top lies 0.33 eV below r²SCAN+rVV10's, and its conduction-band bottom 0.15 eV above r²SCAN+rVV10's, whose gap is 2.64 eV with the supercell's settings. Unless it is said below, a deep level stays put while those edges move, so its depth changes by that edge's shift.", "The level (0/−2) takes more than one electron at once, but there the charge −1 lies 0.09 eV higher with its hole self-trapped (and its self-interaction taken out), so near that a negative U isn't shown.", "At a charge of −2, it has 1 Zn at 2.34 Å and 3 Mg at 2.59 Å, and one Se atom has moved 1.4 Å away from it. At a charge of 0, it has 1 Zn at 2.37 Å, 1 Se at 2.40 Å and 1 Mg at 2.76 Å, and one Se atom has moved 1.1 Å away from it. At a charge of +1, with one unpaired electron and 64% of the atoms' spin on two Se, it has 1 Se at 2.34 Å, 2 Mg at 2.56 to 2.73 Å and 1 Zn at 2.66 Å, and one Se atom has moved 1.3 Å away from it. At a charge of +2, it has 2 Se at 2.34 to 2.52 Å and 1 Mg at 2.64 Å, and one Mg atom has moved 1.0 Å away from it.", "These energies put the crystal 24 meV per atom above its competing phases of other formulas, which is within the functional's error, so it is taken as level with them, which narrows the chemical potentials' range or fixes them. From its element at 0 K, whatever else that would form, it costs 0.07 eV less.", "The following capture's numbers are only for information, and aren't settled, since one of its two states is never stable. At a charge of −1 the defect can capture an electron from the conduction-band bottom, which frees 0.69 eV. The atoms then move, and give 0.92 eV to phonons, which is more than that, so it gives off no light. Of that relaxation, 0.21 eV is the correction for the cell's size, mostly for the ions' polarisation beyond it. The motion and its forces are only those within the cell. By the forces that set off that motion, the phonons' mean energy is 22 meV, and so the Huang–Rhys factor is 41. The two states' parabolas cross 0.01 eV up, which is the classical barrier to capture without light. Any error in HSE06's gap passes into these energies. This capture is at the level (−1/−2), 2.43 eV above the valence-band top and 0.69 eV below the conduction-band bottom. That isn't among the levels above, since the state at a charge of −1 misses being stable by 0.09 eV where it comes nearest. In that state the hole traps itself. It is shared by two Se, which close from 3.19 to 2.82 Å and hold 40% and 34% of its orbital. Stiff modes rule the phonons' mean energy, so the Huang–Rhys factor is a lower bound.", "At a charge of +4 at least one starting structure didn't settle, or rearranged the whole cell, and is left out. That near the valence-band top, and at so high a charge, (+2/+1) may not lie in the gap at all, given the error of the correction for the cell's size. Its structures include those of a second search, for the crystal's doping limits, which chooses its own starting structures and charges. The best structure at a charge of −2 came from the search for a trapped hole, one of whose distortions stays when the hole is taken out. That search was then made again. Each of those new best structures, as PBEsol had it, was also relaxed at the charges beside its own, which gave no clearly lower state in which the defect holds its charge. Such a structure was kept in place of the first search's only if r²SCAN+rVV10 put it over 0.05 eV lower, both with and without the size correction and the band edges' moves. As a check, the structure that traps the hole was relaxed in r²SCAN+rVV10 without it, at a charge of −2. It ended level with the state that is counted.", "With the Fermi level at the valence-band top, the formation energy is 2.10 eV at a charge of +4 and 4.32 eV at −1. By these runs those charges are never stable, and in a larger cell the defect may not keep +4.", "The level (+2/+1) lies inside r²SCAN's own valence band, and would leave the gap if it moved with that edge to HSE06's. Each charge's spin was chosen at a k-point that splits degenerate levels, and in PBEsol unless another came close there, so a higher one may be the true one. Only its likeliest places were calculated, so a lower one may have been missed. Only the nearest neighbours are listed, so longer bonds may be left out. HSE06 often makes so wide a gap too narrow, by a few tenths of an eV or, in the widest, by over 2 eV, so levels may lie further from one edge or both than is given, and one just inside the true gap may be missed. The edges' error also passes into the formation energies of charged states, and of those with a shallow or localised carrier."], "on_the_method": {"known_error": "This sort of defect wasn't checked systematically, but donors' levels deeper than 0.1 eV were 0.4 eV from measured ones on average, and anion vacancies' 0.6 eV; formation energies were 0.5 eV off for Schottky and Frenkel pairs, nearly all in halides, and a like calculation of neutral oxygen vacancies was 0.8 eV off."}}, "run_times": {"this_property": ["Our DFT code, r²SCAN single point, 2 runs (16 atoms): 19 s (36 k-points) and 34 s (96 k-points) on 4 vCPUs (AMD EPYC).", "Our DFT code, r²SCAN single point with band energies (16 atoms, 36 k-points, bands at 72 k-points): 19 s on 16 vCPUs (AMD EPYC).", "Our DFT code, r²SCAN single point with band energies (16 atoms, 36 k-points, bands at 5 k-points): 22 s on 4 vCPUs (AMD EPYC).", "Our DFT code, HSE06 single point (16 atoms, 36 k-points): 2.2 min on 16 vCPUs (AMD EPYC).", "Our DFT code, r²SCAN single point with band energies (16 atoms, 54 k-points, bands at 4 k-points): 27 s on 4 vCPUs (AMD EPYC).", "Our DFT code, r²SCAN DFPT Γ-point phonons, permittivity and Born charges with their ground state (16 atoms, 48 k-points, further k-points of its own for the field's response): 2.1 min on 16 vCPUs (AMD EPYC).", "pydefect, finite-size charge corrections, 43 runs: 2 to 6 s each on 4 vCPUs, summing to 2.5 min.", "A calculation may also rest on runs that weren't added for it.", "Its runs, timed or not, include those on the perfect crystal, and any on an element, but not those behind its hull of competing phases."]}}